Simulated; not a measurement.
{"formula": "GeSe", "space_group": "R-3m", "property": "dielectric response", "method": {"name": "r²SCAN perturbation theory for the field, and r²SCAN+rVV10 finite displacements for the vibrations, at 0 K", "program": "dft", "known_error": "In our tests against measurements, in r²SCAN, electronic permittivities were typically 5% off (81 crystals)."}, "caution": "Some of these results are doubtful; see the notes after them.", "values": {"static_permittivity": null, "electronic_permittivity": null, "ionic_permittivity": null, "refractive_index": null, "principal_refractive_indices": null, "birefringence": null, "reflectance_below_the_gap": null, "electronic_polarisability_Å3_per_formula_unit": null, "static_permittivity_tensor": null, "electronic_permittivity_tensor": null, "born_charges_e": null, "infrared_active_frequencies_cm-1": null, "permittivity_that_each_adds": null, "other_optical_frequencies_cm-1": null, "highest_polar_longitudinal_frequency_cm-1": null}, "structure": {"cell": {"a": 3.757, "c": 23.292}, "sites": [["Ge", "6c", 0, 0, 0.1252], ["Se", "6c", 0, 0, 0.4012]], "relaxed_in": "r²SCAN+rVV10", "starting_structure": "a calculated one from the Alexandria database"}, "ground_state": {"method": "r²SCAN+rVV10", "program": "dft", "energy_above_hull_meV_per_atom": 0, "magnetic_order": "none"}, "notes_on_the_results": {"notes": ["The numbers that follow are only as calculated, and are too unsure to count as results. In r²SCAN+rVV10 the least direct gap is only 0.28 eV, under our limit of 0.3 eV, below which the response to a field may not be converged.", "Electronic permittivity ε∞, with the ions held: 20.01 in the plane of a and b and 8.33 along c, with a mean of 16.12. Well below the gap and above the vibrations, the mean gives a refractive index of 4.014, and the birefringence is 1.586, with the lower index for a field along c. The least direct gap is only 0.28 eV in r²SCAN+rVV10, whose gaps are usually too narrow, so the electronic permittivity and the figures that grow with it may be too large. In our tests r²SCAN's ε∞ was 7% above measurement in GaAs, but 29% in Cu₂O, whose band edge has d states.", "Born charges in e, as means over directions: Ge +2.63 (principal values +0.34, +3.77 and +3.77), Se −2.63 (principal values −3.77, −3.77 and −0.34).", "Static permittivity, with the ions free and the cell held: 33.9 in the plane of a and b and 8.39 along c, with a mean of 25.4. Of the 9.27 that the ions add to the mean permittivity, 9.25 comes from the vibration at 167 cm⁻¹ (kinetic energy 52% Ge and 48% Se). The polar vibrations' mean frequency, weighted by what each adds and taken over inverse squares, is 167 cm⁻¹.", "Optical vibrations at Γ, without the longitudinal shift, in cm⁻¹: 69 (×2), 91, 165 (×2), 167* (×2), 239*, 259. Those marked * are infrared-active. The lowest optical vibration's kinetic energy is 59% Ge and 41% Se, and the highest one's 59% Ge and 41% Se. With the field that a long polar wave brings, the polar vibrations reach 239 cm⁻¹ at most, so the highest frequency is still the 259 of one that isn't polar.", "The remaining notes are on the crystal's structure and ground state.", "In r²SCAN+rVV10, a gap as narrow as this crystal's is often half the real one, or less."]}, "run_times": {"this_property": ["r²SCAN+rVV10 finite-difference Γ-point phonons with their ground state (4 atoms, 400 k-points): 10 s on 16 vCPUs (AMD EPYC).", "r²SCAN DFPT permittivity and Born charges with their ground state (4 atoms, 400 k-points, further k-points of its own for the field's response): 33 s on 16 vCPUs (Intel Xeon).", "Together these used 11 vCPU-minutes."]}}